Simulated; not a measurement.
{"formula": "AgBiS2", "space_group": "R-3m", "property": "point defect", "of": {"defect": "Sr on Ag's site"}, "method": {"name": "r²SCAN supercell at one k-point, searched from several starting structures in PBEsol, corrected for its size, and set against HSE06's band edges", "program": "VASP 6.6.1, with our DFT code for the band edges and the permittivity, and pydefect 0.10.1 for the correction"}, "notes": ["Charges from +1 to −1 were calculated, in a supercell of 48 atoms whose images lie 10.5 Å apart. There, at one mean-value k-point, away from Γ, VASP relaxed nine defect structures with PBEsol, and then, with r²SCAN, the best at each charge that the defect held. A relaxation stops, often at its first step in the second functional, once it is predicted to gain under 4 meV more in the first or 8 meV in the second, and that gain is counted. One that runs out of steps may have up to 50 meV left. The size correction (after Kumagai and Oba) uses a static permittivity of 34 to 116 by axis.", "Only the nearest neighbours are listed, so longer bonds may be left out.", "The remaining notes are on the crystal's structure and ground state.", "A measured crystal that otherwise matches it is reported with a distortion to a lower symmetry, which the calculated one lacks.", "A real form can lie above another if it is made at high pressure or temperature. DFT can also misrank two forms, as r²SCAN puts rutile above anatase, and hcp Co above bcc.", "r²SCAN puts Cu's and Ag's filled d levels too high, so such a compound's gap is typically 0.6 to 1.1 eV too narrow, and can close.", "With spin–orbit coupling a gap in r²SCAN is usually too narrow, so it needn't be nearer the real one than the gap without."], "caution": "Some of these results are doubtful; see the notes after them.", "values": {"host_band_gap_eV": 1.11, "stable_charges": [1, 0], "further_charges_may_be_stable": true, "transition_levels": [{"charges": "+1/0", "above_valence_band_eV": 1.11, "below_conduction_band_eV": 0.0, "kind": "shallow donor"}], "formation_energy_with_fermi_level_at_valence_band_top_eV": {"+1": -0.1, "0": 1.0}, "formation_energy_with_fermi_level_in_mid_gap_eV": 0.45, "growth_for_these_energies": {"favours_the_defect": "most", "chemical_potentials_from_elements_at_0_K_eV": {"Sr": -4.62, "Ag": 0.0}, "in_equilibrium_with": ["the phases into which the crystal would decompose, in its place", "elemental Ag", "solid Ag₂S from the Materials Project", "solid AgBi₃S₅ from the Materials Project", "solid Sr₄Bi₆S₁₃ (structure by analogy)"]}}, "structure": {"cell": {"a": 4.027, "c": 19.014}, "sites": [["Ag", "3a", 0, 0, 0], ["Bi", "3b", 0, 0, 0.5], ["S", "6c", 0, 0, 0.2524]], "relaxed_in": "r²SCAN", "starting_structure": "a measured one from the Crystallography Open Database"}, "ground_state": {"method": "r²SCAN", "program": "our DFT code", "energy_above_hull_meV_per_atom": 10, "magnetic_order": "none"}, "notes_on_the_results": {"notes": ["Aligned by the mean electrostatic potential, HSE06's valence-band top lies 0.33 eV below r²SCAN's, and its conduction-band bottom level with r²SCAN's, whose gap is 0.77 eV with the supercell's settings. These values leave out spin–orbit coupling, which narrows the ground state's gap by 0.42 eV. Unless it is said below, a deep level stays put while those edges move, so its depth changes by that edge's shift.", "The level (+1/0) is shallow: no deeper state of its electron was found by a search that began in PBEsol, and a hydrogen-like model with a calculated band mass of 0.27 free-electron masses binds it by under 0.01 eV.", "At a charge of +1, it has 6 S at 2.91 to 2.93 Å, where Ag had 6 S at 2.79 Å.", "These energies put the crystal 8 meV per atom above its competing phases of other formulas, which is within the functional's error, so it is taken as level with them, which narrows the chemical potentials' range or fixes them.", "At a charge of −1 the extra electrons spread widely from each of the search's usual starting structures that settled in PBEsol, whose conduction band lies too low. So three distorted starting structures were relaxed again at a k-point where that band lies 0.65 eV higher. The lowest structure that kept those electrons localised wasn't the best at that charge back at the usual k-point. A DX centre isn't ruled out.", "With the Fermi level less than 0.10 eV above the valence-band top its energy is below zero, so it would form until it had pushed the Fermi level back.", "The remaining notes are on the crystal's structure and ground state.", "The crystal's relaxation began in space group P-3m1 with 12 atoms in the primitive cell, and ended within 0.03 Å of the higher symmetry of space group R-3m.", "The crystal lies 10 meV per atom above another structure of this formula, one from our own calculations in space group P3_121."], "on_the_method": {"known_error": "Twenty donors' levels were 0.15 eV from measured ones on average, but the seven deeper than 0.1 eV were 0.4 off and the worst 1.4; formation energies were 0.5 eV off for Schottky and Frenkel pairs, nearly all in halides, and a like calculation of neutral oxygen vacancies was 0.8 eV off."}}, "run_times": {"this_property": ["Our DFT code, r²SCAN single point (4 atoms, 108 k-points): 5 s on 4 vCPUs (AMD EPYC).", "Our DFT code, HSE06 single point with band energies (4 atoms, 196 k-points, bands at 6 k-points): 70 s on 16 vCPUs (AMD EPYC).", "Our DFT code, HSE06 single point (4 atoms, 196 k-points): 15 s on 16 vCPUs (AMD EPYC).", "Our DFT code, r²SCAN single point with band energies (4 atoms, 196 k-points, bands at 4 k-points): 6 s on 4 vCPUs (AMD EPYC).", "Our DFT code, r²SCAN DFPT Γ-point phonons, permittivity and Born charges with their ground state (4 atoms, 196 k-points, 784-point k-mesh for the density and further k-points of its own for the field's response): 71 s on 4 vCPUs (AMD EPYC).", "Our DFT code, r²SCAN DFPT Γ-point phonons with their ground state (4 atoms, 864 k-points): 16 s on 16 vCPUs (AMD EPYC).", "pydefect, finite-size charge corrections, 9 runs: 2 s each on 4 vCPUs, summing to 18 s.", "Its runs, timed or not, include those on the perfect crystal, and any on an element, but not those behind its hull of competing phases."]}}